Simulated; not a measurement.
{"formula": "Ba2LaNbO6", "space_group": "Fm-3m", "property": "spin–orbit splittings at the band edges", "method": {"name": "r²SCAN with spin–orbit coupling", "program": "dft", "known_error": "In our tests on 11 semiconductors with no atom heavier than tellurium, r²SCAN's split-off energies were typically 5% under the measured ones (in Carrier and Wei, arXiv:cond-mat/0403409), while its gaps are usually too narrow, and its spin splittings have had only one test against measurement (Sakano et al., arXiv:1205.3005)."}, "notes": ["The bands, and so the gap, were made self-consistent with spin–orbit coupling, with no atom moved.", "The crystal has an inversion, which with time reversal keeps every level twofold, so no band's spins are split.", "The remaining notes are on the crystal's structure and ground state.", "In a wide-gap oxide of Ti, V, Nb, Ta, Mo or W, the gap in r²SCAN is typically 0 to 15% below the measured edge of absorption, by our tests."], "caution": "The crystal's structure or ground state is in some doubt; see the notes after the results.", "values": {"r²SCAN_gap_without_the_coupling_eV": 3.58, "r²SCAN_gap_with_the_coupling_eV": 3.57, "valence_top_at": "Γ", "conduction_bottom_at": "X", "valence_spin_splitting_meV": 0, "valence_spin_splitting_coefficient_α_eV_Å": 0, "conduction_spin_splitting_meV": 0, "conduction_spin_splitting_coefficient_α_eV_Å": 0}, "structure": {"cell": {"a": 8.697}, "sites": [["Ba", "8c", 0.25, 0.25, 0.25], ["La", "4a", 0, 0, 0], ["Nb", "4b", 0.5, 0.5, 0.5], ["O", "24e", 0.2709, 0, 0]], "relaxed_in": "r²SCAN", "starting_structure": "a calculated one from the Materials Project"}, "ground_state": {"method": "r²SCAN", "program": "dft", "energy_above_hull_meV_per_atom": 26, "magnetic_order": "none"}, "notes_on_the_results": {"notes": ["Without the coupling, the valence edge at Γ is a threefold level. With it, the second pair of levels there lies under 1 meV lower than the first, and the third 17 meV lower. The closest fit to one threefold level has a split-off energy of 17 meV. That doesn't count as a value, since without the coupling another level lies only 208 meV beyond it, and may be among those pairs.", "Without the coupling, the conduction edge isn't a threefold level that lies clear of the other bands, so it gets no split-off energy.", "The remaining notes are on the crystal's structure and ground state.", "The crystal lies 26 meV per atom above another structure of this formula, a measured one (COD 1528503) in space group C2/m."]}, "run_times": {"this_property": ["r²SCAN+SOC single point with band energies (10 atoms, 4×4×4 k-mesh, with a search for the band edges over many further k-points): 11 s on 16 vCPUs (Intel Xeon)."]}}